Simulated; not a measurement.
{"formula": "ZrP2S6", "space_group": "Fdd2", "property": "Bader charges", "method": {"name": "r²SCAN+rVV10, with Bader's analysis of the density", "program": "our DFT code", "known_error": "In our tests on over 100 crystals, our DFT code's and VASP's mean charges of an element differed by 0.01 e in the median, and by about 0.3 e at most, in perchlorates, where our DFT code's match a calculation with all the electrons."}, "notes": ["A Bader charge is not an oxidation state: in a salt it's usually smaller, and in an alloy it also counts how the atoms share the space.", "Our own script averages the atoms' charges, and gives any maximum of the density on a bond between two like atoms of a non-metal or metalloid to those atoms.", "The remaining notes are on the crystal's structure and ground state.", "The gap in r²SCAN+rVV10 is typically 20 to 30% too narrow, by our tests."], "caution": "The crystal's structure or ground state is in some doubt; see the notes after the results.", "structure": {"cell": {"a": 7.651, "b": 11.427, "c": 21.806}, "sites": [["Zr", "8a", 0, 0, 0], ["P", "16b", 0.1116, 0.062, 0.1613], ["S", "16b", 0.0148, 0.2229, 0.9844], ["S", "16b", 0.006, 0.224, 0.1696], ["S", "16b", 0.0116, 0.2762, 0.3316]], "relaxed_in": "r²SCAN+rVV10", "starting_structure": "a guess, made by putting other elements into another crystal's structure, and relaxing or resizing it with learned potentials"}, "values": {"mean_charges_e": {"Zr": 2.19, "P": 1.33, "S": -0.81}, "mean_basin_volumes_Å3": {"Zr": 12.6, "P": 10.8, "S": 33.3}}, "ground_state": {"method": "r²SCAN+rVV10", "program": "our DFT code", "energy_above_hull_meV_per_atom": 16, "magnetic_order": "none"}, "notes_on_the_results": {"notes": ["The remaining notes are on the crystal's structure and ground state.", "The crystal lies 16 meV per atom above another structure of this formula, one from the Materials Project in space group P4_2/m."]}, "run_times": {"this_property": ["Our DFT code, r²SCAN+rVV10 single point with Bader charges (18 atoms, 96 k-points): 27 s on 16 vCPUs (AMD EPYC)."]}}